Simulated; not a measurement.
{"formula": "LaCrF6", "space_group": "R-3m", "property": "refractive index and optical absorption", "method": {"name": "r²SCAN+U by independent particles, moved to HSE06's gap, without excitons, local fields, phonons or spin–orbit coupling", "program": "dft", "known_error": "We have no test on magnets, and in our tests on 54 other crystals with direct gaps over 1.2 eV, it missed the refractive index measured below the gap by 3% on average."}, "notes": ["In a magnet one shift for all transitions is crude, and those within an ion's own shell, which colour many such crystals, are missing. r²SCAN+U misplaces the f levels of La, so the transitions from or to them are unreliable.", "The onsets share the error of HSE06's gap. In our tests on 44 magnetic insulators of 3d metals, HSE06 missed the measured gap, mostly an edge of absorption, by 0.7 eV on average, and was usually too wide.", "Coordinates of k are in the reciprocal axes of the conventional cell.", "The remaining notes are on the crystal's structure and ground state.", "In our tests on five chlorides and bromides, the gap in r²SCAN with a U was up to 1.5 eV too narrow. We have tested no fluoride, whose gap may be several eV too narrow.", "r²SCAN+U can choose the wrong magnetic order, or give one to a crystal that really has none."], "caution": "The crystal's structure or ground state is in some doubt; see the notes after the results.", "structure": {"cell": {"a": 7.005, "c": 6.872}, "sites": [["La", "3a", 0, 0, 0], ["Cr", "3b", 0, 0, 0.5], ["F", "18h", 0.1211, 0.8789, 0.6745]], "relaxed_in": "r²SCAN+U (U = 1 eV on Cr)", "starting_structure": "a calculated one from the Alexandria database"}, "values": {"refractive_index_at_long_wavelengths": 1.62, "electronic_permittivity": 2.63, "refractive_index_at_589_nm": 1.63, "refractive_index_at_589_nm_by_polarisation": {"across c": 1.62, "along c": 1.66}, "birefringence_at_long_wavelengths": 0.035, "birefringence_at_589_nm": 0.037, "abbe_number": 71, "onset_of_direct_absorption_at_1_per_μm_eV": 6.0, "onset_above_band_gap_eV": 0.23, "onset_of_direct_absorption_at_10_per_μm_eV": 8.27, "direct_absorption_at_589_nm_per_μm": 0, "efficiency_of_an_ideal_solar_cell_0.5_μm_thick_by_direct_absorption_percent": 0.0}, "ground_state": {"method": "r²SCAN+U", "program": "dft", "energy_above_hull_meV_per_atom": 53, "magnetic_order": "ferromagnetic", "kind_of_order_is_decided_in_this_method": false}, "notes_on_the_results": {"notes": ["Every transition is moved up by 1.86 eV, which makes the least direct gap 5.89 eV, as in HSE06. The band gap in HSE06 is 5.77 eV, and without phonons nothing is absorbed between the two.", "The transition across r²SCAN+U's least direct gap, at the zone-boundary point k = (0.5, 0, 0.5), is forbidden or nearly so: its Kane energy 2|p|²/m is under 0.01 eV. The first transition at that point whose mean Kane energy is 1 eV or more lies 2.80 eV higher.", "The polarisations' onsets lie close together: their spread, from where one reaches 1 per μm to where all do, is 0.07 eV.", "Up to 13 eV, the mean ε₂, smoothed by 0.1 eV, has peaks of 0.26 at 6.2 eV, 3.1 at 10.5 eV and 3.4 at 12.1 eV.", "The remaining notes are on the crystal's structure and ground state.", "The crystal's relaxation moved far from the starting structure.", "The crystal's relaxation began in space group C2/m with 8 atoms in the primitive cell, and ended within 0.03 Å of the higher symmetry of space group R-3m.", "The magnetic order is undecided, since the lowest states are too close to rank with confidence."]}, "run_times": {"this_property": ["HSE06 single point with band energies (8 atoms, 54 k-points, bands at 7 k-points, spin-polarised): 17 s on 16 vCPUs (AMD EPYC).", "r²SCAN+U single point with independent-particle optics (8 atoms, 384 k-points, 192-point k-mesh for the optics, 75 bands, k·p interpolation between the k-points, spin-polarised): 80 s on 4 vCPUs (AMD EPYC).", "r²SCAN+U single point with independent-particle optics (8 atoms, 384 k-points, 1 k-point for the optics, 31 empty bands, spin-polarised): 60 s on 4 vCPUs (AMD EPYC).", "Together these used 14 vCPU-minutes."]}}